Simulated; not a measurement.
{"fragment": "H2", "formula": "H2", "covered_by": "F*, 14 in the cell, or 13.6 a nm²", "face": "Ir(111)", "about": "Part of a network of reactions for the thermal atomic layer deposition of Ir on itself. The slab was cut from the crystal at rev-vdW-DF2's lattice (a = 3.859 Å), and is 11.1 Å thick, with its lowest 67% of atoms held. In rev-vdW-DF2's tests of this slab with Cl, CO and an adatom, a finer k-mesh than the energies' moved an energy of adsorption by up to 0.02 eV (1.0%), a wider cell (where the site was the same) by 0.05 eV (2.3%), and more held layers by 0.06 eV (2.9%), where the percentages are of those energies' mean size.", "method": "Plane-wave PAW DFT in our DFT code. rev-vdW-DF2 made the structures and vibrations, from starts that learned potentials proposed, and r²SCAN+rVV10, optB88-vdW and RPBE are single points on those structures. optB88-vdW is close kin to rev-vdW-DF2, so their agreement shows little. RPBE has no dispersion, so it binds large fragments too weakly, to the slab and to each other. A star marks what is adsorbed. Energies are electronic, with no zero-point energy unless they say so. PET-MAD ran with D3 dispersion. The slab is Ir96, with its lowest 64 atoms held, in a cell of 1.03 nm² by 30 Å, with a dipole correction. Its k-mesh is 2×2 shifted for structures and 3×3 shifted for energies, which are extrapolated from a Gaussian smearing of 0.2 eV. Each energy had a search for lower electronic states. rev-vdW-DF2's also tested for a magnet, and the other methods have spin only where it found one. In a bond or a structure the slab's atoms are marked (s) and the layer's (l), and z is from the slab's highest atom under the layer alone. Atoms count as bonded within 1.22 times the sum of their covalent radii plus 0.1 Å, and hollows of different stacking aren't told apart. Wavenumbers are with the slab held still, so by the reduced mass the stretch of a bond to one of its atoms is too low, by up to about half where that atom is much the lighter. The layer is held still too, so the stretch of a heavy atom's bond to one of its light atoms can be several times too low. The layer's copies are spectators, and whatever the equation names is added to them. Every structure has that same count, which stay whole on the slab but are arranged anew, and its energy is taken against the layer alone, as its own search arranged it, which needn't be the lowest way. What is added can squeeze the spectators into the rest of a small cell, which can cost more than on a wide face at this coverage. Only a metal atom that is added, bare or in a complex, may bond to spectators, and not if one of its ligands is their like. Any other bond to one counts as another species, and so as another step. Whether such a layer would form, or last at a process's temperature, isn't tested here.", "the_layer_alone_in_rev-vdW-DF2": {"copies_by_their_bonds": {"F to 1 Ir": 14}}, "known_errors": ["Against 9 binding energies of H, O and small molecules on Ru, Rh and Ir, derived from measurements, the mean absolute error was 0.33 eV (29% of the mean size) in rev-vdW-DF2, 0.49 (43%) in r²SCAN+rVV10, 0.33 (29%) in optB88-vdW and 0.29 (25%) in RPBE. In rev-vdW-DF2, all of them were too strong. RPBE's error is mostly that of NH₃ and two alkanes, which it binds too weakly or not at all. In rev-vdW-DF2, 7 differences between them of over 0.2 eV (0.61 on average) were 25% off, and 100% had the right sign. So rev-vdW-DF2 missed our pass mark (0.2 eV and 25%, with differences under 50% off and 85% right in sign). Trends between faces are barely tested. No measured case had a halogen, a precursor or a large ligand, or was on Mo or a compound.", "That check is of clean faces. Among spectators only two values were checked, water's binding among O on Ru and CO's barrier to burning among O on Rh (with 0.44 of a layer, against the measured 0.5), and the mean absolute error was 0.18 eV (20% of the mean size) in rev-vdW-DF2, 0.33 (37%) in r²SCAN+rVV10, 0.18 (21%) in optB88-vdW and 0.27 (30%) in RPBE. These are too few for a pass.", "A lower arrangement may exist. A fragment that is no step's reactant has seldom had such a start.", "Of 161 random states and tops on covered faces, a search twice as long from another seed found one lower by over 0.1 eV for 29 (18%), by 1.12 eV at most, and only a higher one for 25. It found one for 1 of the 2 that had none.", "In 14 random cases with no spin in the narrower cells, VASP's r²SCAN+rVV10 gave the saddles' heights over their two ends within 0.008 eV of this program's on average (1.0% of their mean size), and 0.04 eV at worst."], "search": "The learned potential PET-MAD relaxed 56 starts, and then 32 changes to the lowest. The starts brought the free molecule down onto the layer or into a hole in it, or took its poses from the clean face, so a lower form may lie behind a barrier. Some were set aside, as it left the surface (15 starts). Another learned potential relaxed the lowest again. DFT relaxed 3 of the proposed structures.", "reaction": "H2(g) → H2*", "its_energy_eV": {"covered": {"rev-vdW-DF2": -0.85, "r²SCAN+rVV10": -1.1, "optB88-vdW": -0.78, "RPBE": -0.48, "range": "0.62 eV, 77% of their mean size (0.32 eV without RPBE)", "signs": "agree"}, "clean": {"rev-vdW-DF2": -0.05, "r²SCAN+rVV10": -0.06, "optB88-vdW": -0.06, "RPBE": 0.02}}, "rise_from_the_clean_face_eV": {"rev-vdW-DF2": -0.81, "r²SCAN+rVV10": -1.04, "optB88-vdW": -0.72, "RPBE": -0.51, "range": "0.53 eV, 69% of their mean size (0.32 eV without RPBE)", "signs": "agree"}, "entrance": "PET-MAD pressed the molecule through the layer onto the slab and lifted it off in several ways, and DFT relaxed only the highest point of the lowest one or two, with the height of its centre held and springs that keep its bonds from stretching far, which can raise it. A point whose layer then moved by over 0.8 Å is passed over, so the easiest way in may be lower. It lay 3.6 Å from the slab, and at -0.11 eV against the free molecule in rev-vdW-DF2. So no clear barrier over the gas was seen, but the potential may hide one further in.", "in_rev-vdW-DF2": {"bonded": "H to 1 Ir (×2)", "bonded_on_the_clean_face": "no bond to the slab", "bonds_to_the_slab_Å": {"H1–Ir(s)": [1.74], "H2–Ir(s)": [1.74]}, "own_bonds_Å": {"H1–H2": 0.9}, "bader_charge_e": 0.2, "bader_charges_e": {"H1": 0.1, "H2": 0.1}, "work_function_eV": {"the_layer_alone": 8.56, "with_it": 8.36}, "wavenumbers_cm-1": "151 466 482 953 1698 2603", "to_the_nearest_spectators_Å": ["H1–F(l) 2.21", "H2–F(l) 2.25", "H1–F(l) 2.50"], "structure_Å": "H1 0.00 0.00 1.73; H2 0.45 0.78 1.73; Ir(s) 0.18 0.41 0.05; F(l) -1.16 -1.87 1.90; F(l) 1.56 2.73 1.89; F(l) 1.56 -1.94 1.89"}, "notes": ["H2* is bound differently on the clean face (no bond to the slab), so the two faces' values are of unlike states."], "run_times": ["a search for a fragment's layers with the learned potential PET-MAD (118 atoms): 2,085 s on 16 vCPUs (AMD EPYC).", "anneals by molecular dynamics, and relaxations with a learned potential, and not DFT (110 atoms): 94 s on one shared H100.", "relaxations with a learned potential, and not DFT, 2 runs (110 to 112 atoms): 1 s each on one shared H100.", "rev-vdW-DF2 relaxation of a slab in our DFT code, 7 runs (110 to 112 atoms): 66 to 524 s each on 16 vCPUs (AMD EPYC, Intel Xeon).", "rev-vdW-DF2 single point on a slab in our DFT code, with a search for lower electronic states, 6 runs (110 to 112 atoms): 52 to 1,729 s each on 16 vCPUs (AMD EPYC, Intel Xeon).", "a search for a fragment's poses with the learned potential PET-MAD (98 atoms): 132 s on 16 vCPUs (AMD EPYC).", "a search for a fragment's poses among spectators with the learned potential PET-MAD (112 atoms): 826 s on 16 vCPUs (Intel Xeon).", "r²SCAN+rVV10 single point on a slab in our DFT code, with a search for lower electronic states, 4 runs (110 to 112 atoms): 306 to 618 s each on 16 vCPUs (AMD EPYC, Intel Xeon).", "optB88-vdW single point on a slab in our DFT code, with a search for lower electronic states, 4 runs (110 to 112 atoms): 61 to 133 s each on 16 vCPUs (AMD EPYC, Intel Xeon).", "RPBE single point on a slab in our DFT code, with a search for lower electronic states, 4 runs (110 to 112 atoms): 54 to 224 s each on 16 vCPUs (AMD EPYC, Intel Xeon).", "rev-vdW-DF2 force constants of an adsorbate by finite differences in our DFT code (112 atoms): 421 s on 16 vCPUs (Intel Xeon).", "rev-vdW-DF2 relaxation with a molecule's height held in our DFT code, with the learned potential PET-MAD choosing the steps, 2 runs (112 atoms): 232 to 390 s each on 16 vCPUs (Intel Xeon)."]}